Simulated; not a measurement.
{"formula": "PbS2", "space_group": "Pa-3", "property": "band gap", "method": {"name": "HSE06, without phonons or spin–orbit coupling, but for the values that name the coupling", "program": "dft", "known_error": "In our tests on 56 compounds of Tl, Pb or Bi, HSE06 without spin–orbit coupling missed the measured gap by 0.5 eV on average, and was usually too wide."}, "notes": ["HSE06's band edges were sought on its k-mesh, at points where the ground state's bands lie at or near their edges, and where its own levels pointed to a narrower gap. So a place that symmetry doesn't fix is usually taken from those bands, and is only rough.", "The change that spin–orbit coupling makes to the gap is from HSE06 made self-consistent with it.", "In our tests on 16 gaps under 4 eV, HSE06 with the coupling was 0.2 eV narrower than measured on average, and it can be 1 eV narrower in an ionic crystal.", "Coordinates of k are in the reciprocal axes of the conventional cell."], "caution": "The crystal's structure or ground state is in some doubt; see the notes after the results.", "values": {"band_gap_eV": 1.42, "gap_type": "indirect", "valence_top_at": "Γ", "conduction_bottom_at": "near k = (0.44, 0, 0)", "least_direct_gap_eV": 1.84, "least_direct_gap_at": "Γ", "band_gap_with_spin_orbit_eV": 1.0, "gap_type_with_spin_orbit": "direct, or nearly so", "least_direct_gap_with_spin_orbit_eV": 1.0}, "structure": {"cell": {"a": 6.885}, "sites": [["Pb", "4a", 0, 0, 0], ["S", "8c", 0.4128, 0.4128, 0.4128]], "relaxed_in": "r²SCAN+rVV10", "starting_structure": "a calculated one from the Open Quantum Materials Database"}, "ground_state": {"method": "r²SCAN+rVV10", "program": "dft", "energy_above_hull_meV_per_atom": 73, "band_gap_eV": 0.95, "band_gap_with_spin_orbit_eV": 0.68, "magnetic_order": "none"}, "notes_on_the_results": {"notes": ["The remaining notes are on the crystal's structure and ground state.", "Another structure of this formula, one from the Materials Project in space group I4/mcm, lies 46 meV per atom below the crystal."]}, "run_times": {"this_property": ["HSE06 single point with band energies, 2 runs (12 atoms): 15 s (3×3×3 k-mesh, bands at 1 k-point) and 26 s (54 k-points, bands at 4 k-points) on 16 vCPUs (AMD EPYC).", "HSE06+SOC single point with band energies (12 atoms, 3×3×3 k-mesh, bands at 1 k-point): 85 s on 16 vCPUs (AMD EPYC).", "Together these used 34 vCPU-minutes."]}}